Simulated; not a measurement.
{"formula": "Y2CoGa4Ge2", "space_group": "I4/mmm", "property": "relaxed structure and formation energy", "method": {"name": "r²SCAN", "program": "dft", "known_error": "On alloys and other crystals with few anions or none in our tests, it missed measured formation enthalpies by 0.05 eV per atom and volumes by 1.5% on average. Its competing phases and elements may have used any of our builds. Put on one zero, their energies agreed within 0.13 meV per atom in nine of ten, but about one magnetic run in fifty ended in another state."}, "notes": ["A learned potential took the relaxation's first steps, and DFT finished it. No distortion of lower symmetry was looked for, except any that an order of spins or orbitals brings, so the crystal may be unstable against one.", "The hull is built from a list of measured and predicted phases of these elements, in the same method. Most of those were relaxed by a learned potential and then loosely by DFT, which in a few left the potential's cell as it was.", "In our tests the cohesive energies of 22 transition metals missed by 0.4 eV per atom on average, and a compound carries its elements' errors in proportion.", "The states at the Fermi level are averaged over about 0.1 eV.", "Our list of phases has no other structure of this formula, so none was compared.", "r²SCAN puts the magnetic metals Cr, Fe and Co too low in energy beside many of their compounds, so one that has been made can seem unstable, most of all where that element is among its competing phases. In our tests, the formation energies of CoSb, Co₂P, Zr₂Co, HfCo₂, FeGe, FeSi and Cr₃Si lay about 0.1 to 0.2 eV per atom above measured ones, but those of Pt's alloys with Cr or Fe (CrPt₃, FePt, FePt₃ and Fe₃Pt) lay about as far below."], "structure": {"cell": {"a": 4.147, "c": 19.288}, "sites": [["Y", "4e", 0, 0, 0.1796], ["Co", "2a", 0, 0, 0], ["Ga", "8g", 0, 0.5, 0.0657], ["Ge", "4e", 0, 0, 0.3324]], "relaxed_in": "r²SCAN", "before_relaxation": {"source": "a guess, made by putting other elements into another crystal's structure, and relaxing or resizing it with learned potentials", "space_group": "I4/mmm", "cell": {"a": 4.148, "c": 19.249}, "sites": [["Y", "4e", 0, 0, 0.1796], ["Co", "2a", 0, 0, 0], ["Ga", "8g", 0, 0.5, 0.0658], ["Ge", "4e", 0, 0, 0.3338]]}}, "values": {"formation_energy_eV_per_atom": -0.591, "energy_above_hull_meV_per_atom": 0, "cohesive_energy_eV_per_atom": 4.16, "band_gap_eV": 0.0, "states_at_fermi_level_per_eV_per_atom": 0.22, "unenhanced_sommerfeld_coefficient_mJ_per_K2_per_mol_of_atoms": 0.52, "density_g_per_cm3": 6.62, "volume_Å3_per_atom": 18.43, "magnetic_order": "none", "dimensions_of_bonding": 3, "is_polar": false, "nearest_neighbours_Å": {"Co–Ga": 2.43, "Ga–Ge": 2.86, "Y–Ge": 2.94}, "neighbours": {"Y": "5 Ge (4 at 2.94 and 1 at 2.95 Å) and 4 Ga at 3.02 Å", "Co": "8 Ga at 2.43 Å [cube]", "Ga": "2 Co at 2.43 Å, 5 Ga (1 at 2.53 and 4 at 2.93 Å), 2 Ge at 2.86 Å and 2 Y at 3.02 Å", "Ge": "4 Ga at 2.86 Å and 5 Y (4 at 2.94 and 1 at 2.95 Å)"}, "shortest_distances_of_other_pairs_Å": {"Y–Co": 3.46, "Y–Y": 4.0}, "lowest_mixture_of_other_formulas": [{"formula": "Y4Co3Ga16", "space_group": "P4/mmm", "share_of_atoms": 0.598, "formation_energy_eV_per_atom": -0.512, "structure_is_from": "the Materials Project"}, {"formula": "Y3CoGe6", "space_group": "Cmcm", "share_of_atoms": 0.331, "formation_energy_eV_per_atom": -0.683, "structure_is_from": "our own calculations"}, {"formula": "Y2Ga3Ge", "space_group": "Pmm2", "share_of_atoms": 0.057, "formation_energy_eV_per_atom": -0.758, "structure_is_from": "Alexandria"}, {"formula": "Ge", "share_of_atoms": 0.014}], "energy_above_that_mixture_meV_per_atom": -15}, "notes_on_the_results": {"notes": ["The formation energy is relative to hcp Y (ferromagnetic in r²SCAN, unlike the real metal; the moments lower that metal by about 40 meV per Y atom), ferromagnetic fcc Co (lower in r²SCAN than its usual form), α-Ga and diamond Ge.", "The relaxed crystal is itself among the listed phases, one built by analogy with a form of Gd₂CoAl₄Ge₂.", "No lower state came from starting with parallel or opposed spins."]}, "run_times": {"relaxation_and_ground_state": ["The learned potential PET-OMat, first guess at the structure, which DFT may not use (9 atoms): 11 s on 4 vCPUs (AMD EPYC).", "r²SCAN single point, 8 runs: from 8 s (9 atoms, 243 k-points, light settings) to 28 s (18 atoms, 100 k-points, spin-polarised, light settings) on 4 vCPUs (AMD EPYC), summing to 1.8 min.", "r²SCAN single point, 2 runs (18 atoms, 100 k-points, spin-polarised, light settings): 13 to 14 s each on 16 vCPUs (AMD EPYC).", "r²SCAN relaxation (9 atoms, 243 k-points, 5 steps): 16 s on 4 vCPUs (AMD EPYC).", "r²SCAN single point with band energies (9 atoms, 256 k-points, bands at 157 k-points): 8 s on 16 vCPUs (AMD EPYC).", "Together these used 18 vCPU-minutes."]}}